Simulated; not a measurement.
{"formula": "KAuBr2Cl2", "space_group": "C2/c", "property": "refractive index and optical absorption", "method": {"name": "r²SCAN+rVV10 by independent particles, moved to HSE06's gap, without excitons, local fields, phonons or spin–orbit coupling", "program": "dft", "known_error": "In our tests on 54 crystals with direct gaps over 1.2 eV, it missed the refractive index measured below the gap by 3% on average, while Abbe numbers were about a quarter too high, and absorption near the edge was often only half the measured."}, "notes": ["If p, d or f levels of Au form a band edge, spin–orbit coupling mixes them, which can brighten a weak or forbidden transition, though not one that parity forbids, and can shrink the spread between polarisations.", "The onsets share the error of HSE06's gap. In our one test on a compound with trivalent Cu, Ag or Au, the mixed-valent AgO, HSE06's gap was a few tenths of an eV narrower than the measured one, though it often overstates other metals' gaps between d levels.", "Coordinates of k are in the reciprocal axes of the conventional cell.", "The remaining notes are on the crystal's structure and ground state.", "In our tests on compounds of Rh, Ir, Pd, Pt or Au with oxygen or a halogen, the gap in r²SCAN+rVV10 was typically 30 to 50% narrower than HSE06's, which may itself be too wide."], "structure": {"cell": {"a": 12.324, "b": 5.738, "c": 9.879, "beta": 102.29}, "sites": [["K", "4e", 0, 0.2254, 0.25], ["Au", "4c", 0.25, 0.25, 0], ["Br", "8f", 0.2341, 0.0786, 0.6544], ["Cl", "8f", 0.0594, 0.2611, 0.9325]], "relaxed_in": "r²SCAN+rVV10", "starting_structure": "a calculated one, made by putting other elements into a structure from the Materials Project or the Crystallography Open Database and relaxing it with the learned potential PET-OMat"}, "values": {"refractive_index_at_long_wavelengths": 2.2, "electronic_permittivity": 4.84, "refractive_index_at_589_nm": 2.59, "refractive_index_at_589_nm_by_polarisation": {"perpendicular to the bc plane": 2.3, "along c": 2.55, "along b": 2.9}, "birefringence_at_long_wavelengths": 0.211, "birefringence_at_589_nm": 0.601, "abbe_number": null, "onset_of_direct_absorption_at_1_per_μm_eV": 2.44, "onset_above_band_gap_eV": 0.11, "onset_of_direct_absorption_at_10_per_μm_eV": 2.45, "direct_absorption_at_589_nm_per_μm": 0, "efficiency_of_an_ideal_solar_cell_0.5_μm_thick_by_direct_absorption_percent": 13.0}, "ground_state": {"method": "r²SCAN+rVV10", "program": "dft", "energy_above_hull_meV_per_atom": 0, "magnetic_order": "none"}, "notes_on_the_results": {"notes": ["Every transition is moved up by 0.75 eV, which makes the least direct gap 2.44 eV, as in HSE06. The band gap in HSE06 is 2.34 eV, and without phonons nothing is absorbed between the two.", "The transition across r²SCAN+rVV10's least direct gap, at a point near k = (0.67, 0.4, −0.17), is weak: its Kane energy 2|p|²/m is 0.71 eV, as a mean over polarisations. The first transition at that point whose mean Kane energy is 1 eV or more lies 2.81 eV higher. But absorption is strong just above that gap, so the transition across the least direct gap doesn't describe the edge.", "Some polarisation reaches 1 per μm at 2.44 eV, and at 2.58 eV all of them do, a spread of 0.14 eV. The first polarisation lies along b and the last nearly perpendicular to the bc plane, 90° apart.", "Up to 9 eV, the mean ε₂, smoothed by 0.1 eV, has peaks of 6.5 at 2.7 eV, 1.8 at 4.8 eV, 4.5 at 5.4 eV and 2.4 at 7.1 eV.", "The mean index rises by 0.7725 from 656 to 486 nm, for an Abbe number of 2.1, which doesn't count, since the crystal absorbs at or near those wavelengths.", "Sunlight (AM1.5G) offers 8.4 mA/cm² above the band gap of 2.34 eV, of which a film 500 nm thick on a mirror, with no reflection at its front, absorbs 6.9 by direct transitions. With only the radiative loss of a perfect absorber with that gap, a film's efficiency would be 13.0%.", "In hindsight, the test on AgO probably shows no error of HSE06's."]}, "run_times": {"this_property": ["HSE06 single point with band energies (12 atoms, 30 k-points, bands at 6 k-points): 23 s on 16 vCPUs (Intel Xeon).", "r²SCAN+rVV10 single point with independent-particle optics (12 atoms, 60 k-points, 117 bands, k·p interpolation between the k-points): 52 s on 4 vCPUs (Intel Xeon).", "r²SCAN+rVV10 single point with independent-particle optics (12 atoms, 60 k-points, 1 k-point for the optics, 23 empty bands): 35 s on 4 vCPUs (Intel Xeon).", "Together these used 12 vCPU-minutes."]}}